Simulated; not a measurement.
{"formula": "Li4LaCu3F12", "space_group": "Im-3", "property": "Bader charges", "method": {"name": "r²SCAN+U (U = 3 eV on Cu), with Bader's analysis of the density", "program": "our DFT code", "known_error": "In our tests on over 100 crystals, our DFT code's and VASP's mean charges of an element differed by 0.01 e in the median, and by about 0.3 e at most, in perchlorates, where our DFT code's match a calculation with all the electrons."}, "notes": ["A Bader charge is not an oxidation state: in a salt it's usually smaller, and in an alloy it also counts how the atoms share the space.", "Our own script averages the atoms' charges, and gives any maximum of the density on a bond between two like atoms of a non-metal or metalloid to those atoms.", "Electrons between the atoms, as in an electride, count as an atom's unless the density has a maximum there.", "The remaining notes are on the crystal's structure and ground state.", "r²SCAN+U can choose the wrong magnetic order, or give one to a crystal that really has none."], "caution": "The crystal's structure or ground state is in some doubt; see the notes after the results.", "structure": {"cell": {"a": 7.427}, "sites": [["Li", "8c", 0.25, 0.25, 0.25], ["La", "2a", 0, 0, 0], ["Cu", "6b", 0, 0.5, 0.5], ["F", "24g", 0, 0.1744, 0.2994]], "relaxed_in": "r²SCAN+U (U = 3 eV on Cu)", "starting_structure": "a calculated one from the Alexandria database"}, "values": {"mean_charges_e": {"Li": 0.91, "La": 2.37, "Cu": 1.22, "F": -0.81}, "mean_basin_volumes_Å3": {"Li": 2.7, "La": 16.2, "Cu": 11.0, "F": 12.1}}, "ground_state": {"method": "r²SCAN+U", "program": "our DFT code", "energy_above_hull_meV_per_atom": 37, "magnetic_order": "ferromagnetic", "kind_of_order_is_decided_in_this_method": false}, "notes_on_the_results": {"notes": ["The remaining notes are on the crystal's structure and ground state.", "The lowest calculated mixture of competing phases rests on the fitted energy of Cu, with which that metal's compounds are usually off by 0.1 eV for each of its atoms, and seldom by over 0.3. Alloys and other metal-rich compounds of Cu are left out in r²SCAN+U, and one of them might lower the mixture.", "The magnetic order is undecided, since the lowest states are too close to rank with confidence.", "The ground state's Fermi level lies less than 0.1 eV above a gap of about 2.9 eV, with 1 electron between them for every 20 atoms, and less than 0.1 eV below a gap of about 2.7 eV, with 2 holes between them for every 20 atoms. A functional without exact exchange, or a high symmetry, can spread out a carrier that the real crystal traps.", "The crystal comes out as a metal with its U, which suits insulators: a U favours moments, and an order of charges or orbitals that would open a gap can be missed."]}, "run_times": {"this_property": ["Our DFT code, r²SCAN+U single point with Bader charges (20 atoms, 8×8×8 k-mesh, spin-polarised): 23 s on 16 vCPUs (Intel Xeon)."]}}